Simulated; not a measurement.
{"material": "W(110) on TiSi₂(001) (C54 structure)", "family": "metal films on ceramics with which they would react", "design": {"metal": "W(110)", "substrate": "TiSi2(001)"}, "interface": "W(110) on TiSi₂(001) (C54 structure)", "metal_structure": "bcc", "model": "A clean film on a clean face, at 0 K. It is strained to a common cell with at least six of its atoms to a layer, and never to a smaller one or a multiple of that, even where the two lattices match, so it usually meets the face at many different sites. The work of adhesion is the work to part them, or twice the metal's surface energy if that is less. The contact angle follows from it by the Young–Dupré equation.", "method": "r²SCAN+rVV10 with PAW at 450 eV, in the DFT code. The learned potential PET-MAD searched for the face's reconstruction and the film's placing, and DFT relaxed the lowest that it found, with the ceramic's lower half held and the film's outer layers rigid. There is no dipole correction. Each material's crystal and surface energy, and an insulator's band edges, were calculated once beforehand, and aren't among this design's timed runs.", "check_against_measurements": {"summary": "This method failed its check. On 45 pairs that would react, changes in the work of adhesion were 1.3 J/m² from those of liquid drops, mostly read at second hand, where 0.45 was allowed and predicting none gives 0.94. Under half of the large changes had the right sign. The drops' works were divided by 0.78, for temperature. A real drop lies on the products of its reaction, while this film lies on the unreacted crystal. The angle was not scored, and the height and any barrier are unchecked.", "properties": {}}, "work_of_adhesion_J_per_m2": 4.9, "work_to_part_J_per_m2": 4.9, "work_to_part_before_sides_relax_J_per_m2": 5.2, "work_to_part_by_PET_MAD_J_per_m2": 4.29, "given_back_as_sides_relax_J_per_m2": {"film": 0.14, "ceramic": 0.16}, "contact_angle_degrees": 75, "metal_surface_energy_J_per_m2": 3.91, "ceramic_surface_energy_mean_of_both_faces_J_per_m2": 2.26, "first_layer_above_highest_ceramic_atom_angstrom": 2.1, "first_layer_to_nearest_ceramic_atom": {"W–Si": {"least_angstrom": 2.46, "mean_angstrom": 2.61, "film_atoms": 11, "film_atoms_near_the_least": 9, "near_means_within_angstrom": 0.35}, "W–Ti": {"least_angstrom": 2.56, "mean_angstrom": 2.92, "film_atoms": 11, "film_atoms_near_the_least": 6, "near_means_within_angstrom": 0.35}}, "in_the_top_angstrom_of_a_cell_of_the_bare_face": "1 Ti and 2 Si", "area_angstrom2": 78.3, "film_principal_strains": [0.0338, -0.0252], "angle_as_laid_between_film_shortest_in_plane_bond_and_face_shortest_repeat_degrees": 7.6, "k_mesh": [3, 3, 1], "crystals": ["TiSi₂ is indexed in Fddd, with a = 4.771 Å, b = 8.210 Å, c = 8.514 Å, as DFT relaxed it. It started from the Crystallography Open Database's entry 1532210, which PET-MAD relaxed first."], "structure_relaxed_by_PET_MAD": {"cell_angstrom": [[0.046, 8.25, 0.0], [-9.495, 0.0, 0.0], [0.0, 0.0, 26.383]], "elements": ["Si", "Si", "Si", "Si", "Si", "Si", "Si", "Si", "Ti", "Ti", "Ti", "Ti", "Ti", "Ti", "Ti", "Ti", "Si", "Si", "Si", "Si", "Si", "Si", "Si", "Si", "Ti", "Ti", "Ti", "Ti", "Si", "Si", "Si", "Si", "Si", "Si", "Si", "Si", "Ti", "Ti", "Ti", "Ti", "Si", "Si", "Si", "Si", "Si", "Si", "Si", "Si", "W", "W", "W", "W", "W", "W", "W", "W", "W", "W", "W", "W", "W", "W", "W", "W", "W", "W", "W", "W", "W", "W", "W", "W", "W", "W", "W", "W", "W", "W", "W", "W", "W", "W", "W", "W", "W", "W", "W", "W", "W", "W", "W", "W"], "positions_angstrom": [[-3.529, 0.607, 5.513], [-5.88, 4.732, 5.513], [-8.277, 0.607, 5.513], [-1.132, 4.732, 5.513], [-3.571, 3.518, 5.513], [-5.922, 7.643, 5.513], [-8.319, 3.518, 5.513], [-1.174, 7.643, 5.513], [-5.924, 2.062, 5.5], [-8.274, 6.187, 5.5], [-1.176, 2.062, 5.5], [-3.527, 6.187, 5.5], [-3.549, 2.062, 7.63], [-5.9, 6.187, 7.63], [-8.297, 2.062, 7.63], [-1.152, 6.187, 7.63], [-5.944, 3.454, 7.63], [-8.295, 7.579, 7.63], [-1.196, 3.454, 7.63], [-3.547, 7.579, 7.63], [-1.154, 0.671, 7.63], [-3.505, 4.796, 7.63], [-5.902, 0.671, 7.63], [-8.253, 4.796, 7.63], [-2.388, 0.025, 9.79], [-4.724, 4.121, 9.722], [-7.106, -0.032, 9.789], [0.025, 4.121, 9.857], [-2.299, 2.739, 9.778], [-4.681, 6.818, 9.748], [-7.067, 2.683, 9.758], [-9.436, 6.851, 9.762], [-4.764, 1.425, 9.746], [-7.148, 5.503, 9.774], [-0.012, 1.393, 9.758], [-2.379, 5.56, 9.754], [-2.264, 4.284, 11.883], [-4.751, -0.003, 11.862], [-7.186, 3.963, 11.884], [-0.002, -0.002, 11.882], [-2.362, 1.402, 12.077], [-4.982, 5.445, 11.822], [-6.944, 1.265, 11.965], [0.115, 5.604, 12.09], [-4.472, 2.803, 11.824], [-7.09, 6.846, 12.081], [-9.566, 2.644, 12.093], [-2.511, 6.982, 11.968], [-7.873, 1.957, 14.149], [-9.475, 4.123, 14.206], [-5.289, 2.579, 14.132], [-6.816, 4.994, 14.179], [-8.565, 7.139, 14.236], [-10.385, 1.108, 14.235], [-2.638, 3.253, 14.178], [-4.166, 5.671, 14.132], [-6.048, -0.336, 14.229], [-1.58, 6.292, 14.15], [-3.452, 0.337, 14.228], [-8.207, 0.388, 16.43], [-9.925, 2.627, 16.432], [-5.622, 1.14, 16.426], [-7.319, 3.392, 16.421], [-9.022, 5.619, 16.431], [-1.29, -0.391, 16.43], [-3.031, 1.872, 16.427], [-4.726, 4.122, 16.38], [-6.42, 6.373, 16.428], [-2.132, 4.853, 16.421], [-3.828, 7.106, 16.425], [-7.76, 1.873, 18.647], [-9.474, 4.123, 18.647], [-5.166, 2.623, 18.647], [-6.88, 4.873, 18.647], [-8.594, 7.123, 18.647], [-10.354, 1.123, 18.647], [-2.572, 3.373, 18.647], [-4.286, 5.623, 18.647], [-6.046, -0.377, 18.647], [-1.692, 6.373, 18.647], [-3.452, 0.373, 18.647], [-8.2, 0.373, 20.883], [-9.914, 2.623, 20.883], [-5.606, 1.123, 20.883], [-7.32, 3.373, 20.883], [-9.034, 5.623, 20.883], [-1.299, -0.377, 20.883], [-3.012, 1.873, 20.883], [-4.726, 4.123, 20.883], [-6.44, 6.373, 20.883], [-2.132, 4.873, 20.883], [-3.846, 7.122, 20.883]]}, "structure_relaxed_by_DFT": {"cell_angstrom": [[0.046, 8.25, 0.0], [-9.495, 0.0, 0.0], [0.0, 0.0, 26.383]], "elements": ["Si", "Si", "Si", "Si", "Si", "Si", "Si", "Si", "Ti", "Ti", "Ti", "Ti", "Ti", "Ti", "Ti", "Ti", "Si", "Si", "Si", "Si", "Si", "Si", "Si", "Si", "Ti", "Ti", "Ti", "Ti", "Si", "Si", "Si", "Si", "Si", "Si", "Si", "Si", "Ti", "Ti", "Ti", "Ti", "Si", "Si", "Si", "Si", "Si", "Si", "Si", "Si", "W", "W", "W", "W", "W", "W", "W", "W", "W", "W", "W", "W", "W", "W", "W", "W", "W", "W", "W", "W", "W", "W", "W", "W", "W", "W", "W", "W", "W", "W", "W", "W", "W", "W", "W", "W", "W", "W", "W", "W", "W", "W", "W", "W"], "positions_angstrom": [[-3.529, 0.607, 5.513], [-5.88, 4.732, 5.513], [-8.277, 0.607, 5.513], [-1.132, 4.732, 5.513], [-3.571, 3.518, 5.513], [-5.922, 7.643, 5.513], [-8.319, 3.518, 5.513], [-1.174, 7.643, 5.513], [-5.924, 2.062, 5.5], [-8.274, 6.187, 5.5], [-1.176, 2.062, 5.5], [-3.527, 6.187, 5.5], [-3.549, 2.062, 7.63], [-5.9, 6.187, 7.63], [-8.297, 2.062, 7.63], [-1.152, 6.187, 7.63], [-5.944, 3.454, 7.63], [-8.295, 7.579, 7.63], [-1.196, 3.454, 7.63], [-3.547, 7.579, 7.63], [-1.154, 0.671, 7.63], [-3.505, 4.796, 7.63], [-5.902, 0.671, 7.63], [-8.253, 4.796, 7.63], [-2.379, 0.026, 9.788], [-4.725, 4.125, 9.719], [-7.116, -0.027, 9.788], [0.023, 4.125, 9.892], [-2.309, 2.731, 9.806], [-4.69, 6.832, 9.759], [-7.073, 2.673, 9.774], [-9.434, 6.841, 9.778], [-4.759, 1.418, 9.759], [-7.14, 5.518, 9.806], [-0.015, 1.408, 9.779], [-2.376, 5.576, 9.774], [-2.298, 4.286, 11.884], [-4.748, -0.0, 11.86], [-7.148, 3.962, 11.884], [-0.0, -0.0, 11.868], [-2.379, 1.372, 12.065], [-4.937, 5.447, 11.805], [-6.989, 1.249, 11.949], [0.048, 5.619, 12.094], [-4.514, 2.807, 11.806], [-7.072, 6.876, 12.066], [-9.496, 2.629, 12.093], [-2.46, 7.0, 11.949], [-7.859, 1.938, 14.149], [-9.473, 4.124, 14.199], [-5.266, 2.586, 14.134], [-6.798, 4.974, 14.211], [-8.57, 7.116, 14.222], [-10.377, 1.131, 14.221], [-2.654, 3.273, 14.21], [-4.186, 5.66, 14.134], [-6.044, -0.343, 14.231], [-1.593, 6.309, 14.149], [-3.453, 0.339, 14.231], [-8.208, 0.385, 16.412], [-9.916, 2.627, 16.415], [-5.619, 1.133, 16.41], [-7.317, 3.388, 16.399], [-9.031, 5.62, 16.415], [-1.29, -0.388, 16.412], [-3.026, 1.866, 16.42], [-4.726, 4.123, 16.378], [-6.425, 6.38, 16.42], [-2.134, 4.858, 16.399], [-3.832, 7.114, 16.41], [-7.759, 1.873, 18.636], [-9.473, 4.123, 18.636], [-5.166, 2.623, 18.636], [-6.879, 4.873, 18.636], [-8.593, 7.123, 18.636], [-10.353, 1.123, 18.636], [-2.572, 3.373, 18.636], [-4.286, 5.623, 18.636], [-6.046, -0.376, 18.636], [-1.692, 6.373, 18.636], [-3.452, 0.373, 18.636], [-8.199, 0.373, 20.871], [-9.913, 2.623, 20.871], [-5.606, 1.123, 20.871], [-7.319, 3.373, 20.871], [-9.033, 5.623, 20.871], [-1.298, -0.377, 20.871], [-3.012, 1.873, 20.871], [-4.726, 4.123, 20.871], [-6.44, 6.373, 20.871], [-2.132, 4.873, 20.871], [-3.846, 7.123, 20.871]]}, "notes_on_the_results": {"warnings": ["The ceramic itself would cleave for less than the work of adhesion, at 4.52 J/m².", "By PET-MAD's energies of known phases, these two would react, by 0.12 eV an atom. This is their contact before any new phase has grown."]}, "run_times": ["search of a film's placings with PET-MAD (92 atoms): 68 s on 16 vCPUs (AMD EPYC).", "r²SCAN+rVV10 relaxation of a slab, 5 runs (44 to 92 atoms): 48 to 690 s each on 16 vCPUs (Intel Xeon)."]}